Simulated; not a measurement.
{"formula": "CaCu3(P2O7)2", "space_group": "P2_1/c", "property": "orbital make-up of the electronic states", "method": {"name": "r²SCAN+U (U = 3 eV on Cu), with Löwdin's projections of the states", "program": "our DFT code", "known_error": "In our tests on eleven compounds of Cr to Ni, VASP's U, which acts on other orbitals than our DFT code's, gave the d states 1 to 9 points more of the valence edge, in one made the lowest empty state another band's, and moved the d states' centre up by up to 0.4 eV and the anion's p down by up to 0.6 in the five where those were compared, while another choice of orbitals often changes a share by 10 to 60% of itself."}, "notes": ["Our DFT code projects the states on free atoms' orbitals, made orthogonal by Löwdin's method, and our own script averages over energy, so counts and shares are approximate.", "A shell's centre is the mean energy of the middle 80% of its filled states, over all its element's atoms, and its marks are the means around their 10% and 90% points. Its count includes its share of the bonds, so a formally empty shell has one too.", "What a shell has below the lowest energy that is counted, as in the 2s bands of N, O and F, is left out, so its count can be short.", "Energies are from the valence-band top, and states are counted down to −12 eV. A shell may have gaps between its marks, so its centre is a mean and needn't be a level. Weight in a distant band can pull a mark far out, and the centre too.", "The U lowers the filled states of the shell that it acts on and raises the empty ones, so these figures depend on its size.", "The shares of the highest filled and the lowest empty state are means over any states that are degenerate with them. Those within 0.3 eV can differ, since a flatter band nearby can outweigh that state.", "The rest of the states lies in shells that aren't named, such as most elements' outer s, or in no orbital, as between the atoms. Most metals' empty p shells aren't projected on, so their neighbours' counts and shares take in part of that weight.", "The empty d shell of Ca is projected on for the shares, and not for the counts.", "The d shell of Ca is wide enough to take in part of the neighbours' states, so its weight in the filled states can be too high.", "The remaining notes are on the crystal's structure and ground state.", "In our tests on ten oxides and oxychlorides of divalent Cu, the gap in r²SCAN with a U missed measured ones by 0.4 eV on average, and was from 1.0 too narrow to 0.4 too wide.", "r²SCAN+U can choose the wrong magnetic order, or give one to a crystal that really has none."], "caution": "The crystal's structure or ground state is in some doubt; see the notes after the results.", "values": {"filled_shells": {"Cu 3d": {"electrons_per_atom": 9.2, "centre_eV": -3.13, "lower_mark_eV": -5.4, "upper_mark_eV": -1.0}, "P 3p": {"electrons_per_atom": 1.1, "centre_eV": -5.58, "lower_mark_eV": -9.1, "upper_mark_eV": -2.3}, "O 2p": {"electrons_per_atom": 5.1, "centre_eV": -3.24, "lower_mark_eV": -7.0, "upper_mark_eV": -0.7}}, "shares_within_0.3_eV_of_the_valence_band_top_percent": {"O 2p": 71, "Cu 3d": 26, "P 3p": 1, "the rest": 2}, "shares_within_0.3_eV_of_the_conduction_band_bottom_percent": {"Cu 3d": 75, "O 2p": 18, "P 3p": 1, "the rest": 6}, "shares_of_the_highest_filled_state_percent": {"O 2p": 62, "Cu 3d": 34, "the rest": 3}, "shares_of_the_lowest_empty_state_percent": {"Cu 3d": 77, "O 2p": 15, "P 3p": 1, "the rest": 7}, "other_spins_edge_below_the_valence_band_top_eV": 0.11, "other_spins_edge_above_the_conduction_band_bottom_eV": 0.44, "top_and_bottom_have_opposite_spins": false}, "structure": {"cell": {"a": 7.244, "b": 7.714, "c": 9.384, "beta": 109.89}, "sites": [["Ca", "2a", 0, 0, 0], ["Cu", "2b", 0.5, 0, 0], ["Cu", "4e", 0.311, 0.1284, 0.4783], ["P", "4e", 0.0954, 0.048, 0.6998], ["P", "4e", 0.3949, 0.7145, 0.1962], ["O", "4e", 0.1157, 0.5076, 0.817], ["O", "4e", 0.1262, 0.1784, 0.5882], ["O", "4e", 0.1822, 0.635, 0.1704], ["O", "4e", 0.2049, 0.0977, 0.8644], ["O", "4e", 0.3469, 0.6126, 0.6126], ["O", "4e", 0.4898, 0.7226, 0.3686], ["O", "4e", 0.4975, 0.5915, 0.1226]], "relaxed_in": "r²SCAN+U (U = 3 eV on Cu)", "starting_structure": "a calculated one from the Materials Project"}, "ground_state": {"method": "r²SCAN+U", "program": "our DFT code", "energy_above_hull_meV_per_atom": 27, "magnetic_order": "ferrimagnetic", "kind_of_order_is_decided_in_this_method": false}, "notes_on_the_results": {"notes": ["The remaining notes are on the crystal's structure and ground state.", "The magnetic order is undecided, since the lowest states are too close to rank with confidence.", "The gap depends on the order: in r²SCAN+U and on the same k-points, another state, with opposed spins and no net moment, has a gap that is 0.14 eV wider.", "The electrons with a U may settle in several states, and this is the lowest that a search found in this cell."]}, "run_times": {"this_property": ["Our DFT code, r²SCAN+U single point with density of states, 2 runs (44 atoms, 48 k-points, 448-point k-mesh for the density of states, spin-polarised): 11 to 12 min each on 16 vCPUs (AMD EPYC).", "Of these, the runs added for the analysis of the shells (methods run: r²SCAN+U) used 3.0 vCPU-hours.", "Of these, the runs added for the analysis of the band edges (methods run: r²SCAN+U) used 3.2 vCPU-hours.", "A calculation may also rest on runs that weren't added for it."]}}